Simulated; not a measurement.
{"fragment": "SiH2CH3", "formula": "SiCH5", "covered_by": "CH2CHCH2*, 6 in the cell, or 5.2 a nm²", "face": "NiSi₂(111)", "about": "Part of a network of reactions for the thermal atomic layer deposition of NiSi2 on itself. The slab was cut from the crystal at rev-vdW-DF2's lattice (a = 5.437 Å), and is 10.9 Å thick, with its lowest 50% of atoms held and Si outermost. In rev-vdW-DF2 it had the lowest surface energy of 18 endings of 9 low-index faces that aren't polar, each in its smallest cell, at chemical potentials midway between those of the film's equilibria with its two neighbouring solids. In rev-vdW-DF2's tests of this slab with Cl, CO and an adatom, a finer k-mesh than the energies' moved an energy of adsorption by up to 0.02 eV (2.5%), a wider cell (where the site was the same) by 0.009 eV (1.1%), and more held layers by 0.01 eV (1.2%), where the percentages are of those energies' mean size.", "method": "Plane-wave PAW DFT in our DFT code. rev-vdW-DF2 made the structures and vibrations, from starts that learned potentials proposed, and r²SCAN+rVV10, optB88-vdW and RPBE are single points on those structures. optB88-vdW is close kin to rev-vdW-DF2, so their agreement shows little. RPBE has no dispersion, so it binds large fragments too weakly, to the slab and to each other. A star marks what is adsorbed. Energies are electronic, with no zero-point energy unless they say so. PET-MAD ran with D3 dispersion. The slab is Ni36Si72, with its lowest 54 atoms held, in a cell of 1.15 nm² by 30 Å, with a dipole correction. Its k-mesh is 2×2 shifted for structures and 3×3 shifted for energies, which are extrapolated from a Gaussian smearing of 0.2 eV. Each energy had a search for lower electronic states. rev-vdW-DF2's also tested for a magnet, and the other methods have spin only where it found one. In a bond or a structure the slab's atoms are marked (s) and the layer's (l), and z is from the slab's highest atom under the layer alone. Atoms count as bonded within 1.22 times the sum of their covalent radii plus 0.1 Å, and hollows of different stacking aren't told apart. Wavenumbers are with the slab held still, so by the reduced mass the stretch of a bond to one of its atoms is too low, by up to about half where that atom is much the lighter. The layer is held still too, so the stretch of a heavy atom's bond to one of its light atoms can be several times too low. The layer's copies are spectators, and whatever the equation names is added to them. Every structure has that same count, which stay whole on the slab but are arranged anew, and its energy is taken against the layer alone, as its own search arranged it, which needn't be the lowest way. What is added can squeeze the spectators into the rest of a small cell, which can cost more than on a wide face at this coverage. Only a metal atom that is added, bare or in a complex, may bond to spectators, and not if one of its ligands is their like. Any other bond to one counts as another species, and so as another step. Whether such a layer would form, or last at a process's temperature, isn't tested here.", "the_layer_alone_in_rev-vdW-DF2": {"copies_by_their_bonds": {"C to 1 Si": 4, "C to 1 Si (×3)": 2}, "it_rebuilds_the_face": "It moves atoms of the slab by up to about 0.9 Å."}, "known_errors": ["Against 9 binding energies of H, O and small molecules on Ru, Rh and Ir, derived from measurements, the mean absolute error was 0.33 eV (29% of the mean size) in rev-vdW-DF2, 0.49 (43%) in r²SCAN+rVV10, 0.33 (29%) in optB88-vdW and 0.29 (25%) in RPBE. In rev-vdW-DF2, all of them were too strong. RPBE's error is mostly that of NH₃ and two alkanes, which it binds too weakly or not at all. In rev-vdW-DF2, 7 differences between them of over 0.2 eV (0.61 on average) were 25% off, and 100% had the right sign. So rev-vdW-DF2 missed our pass mark (0.2 eV and 25%, with differences under 50% off and 85% right in sign). Trends between faces are barely tested. No measured case had a halogen, a precursor or a large ligand, or was on Mo or a compound.", "That check is of clean faces. Among spectators only two values were checked, water's binding among O on Ru and CO's barrier to burning among O on Rh (with 0.44 of a layer, against the measured 0.5), and the mean absolute error was 0.18 eV (20% of the mean size) in rev-vdW-DF2, 0.33 (37%) in r²SCAN+rVV10, 0.18 (21%) in optB88-vdW and 0.27 (30%) in RPBE. These are too few for a pass.", "A lower arrangement may exist. A fragment that is no step's reactant has seldom had such a start.", "Of 161 random states and tops on covered faces, a search twice as long from another seed found one lower by over 0.1 eV for 29 (18%), by 1.12 eV at most, and only a higher one for 25. It found one for 1 of the 2 that had none.", "In 14 random cases with no spin in the narrower cells, VASP's r²SCAN+rVV10 gave the saddles' heights over their two ends within 0.008 eV of this program's on average (1.0% of their mean size), and 0.04 eV at worst."], "search": "The learned potential PET-MAD relaxed 121 starts, and then 96 changes to the lowest. Some were set aside, as it bonded to a spectator (8 starts); two spectators came within bonding distance (5 starts); a spectator broke up (4 starts); one of the slab's atoms left its site (4 starts); it broke up (2 starts); a spectator rose out of contact with the slab (2 starts). Another learned potential relaxed the lowest again. DFT relaxed 3 of the proposed structures.", "reaction": "CH4(g) + SiH4(g) → SiH2CH3* + 1.5 H2(g)", "its_energy_eV": {"covered": {"rev-vdW-DF2": 0.17, "r²SCAN+rVV10": -0.04, "optB88-vdW": 0.21, "RPBE": 1.46, "range": "1.50 eV, 319% of their mean size (0.25 eV without RPBE)", "signs": "differ"}, "clean": {"rev-vdW-DF2": -0.49, "r²SCAN+rVV10": -0.58, "optB88-vdW": -0.53, "RPBE": 0.07}}, "rise_from_the_clean_face_eV": {"rev-vdW-DF2": 0.67, "r²SCAN+rVV10": 0.54, "optB88-vdW": 0.74, "RPBE": 1.39, "range": "0.85 eV, 102% of their mean size (0.20 eV without RPBE)", "signs": "agree"}, "in_rev-vdW-DF2": {"bonded": "Si to 1 Si", "bonded_on_the_clean_face": "Si to 1 Si", "bonds_to_the_slab_Å": {"Si5–Si(s)": [2.43]}, "own_bonds_Å": {"C1–H2": 1.1, "C1–H3": 1.1, "C1–H4": 1.09, "C1–Si5": 1.89, "Si5–H6": 1.49, "Si5–H7": 1.5}, "bader_charge_e": 0.04, "bader_charges_e": {"C1": -0.71, "H2": 0.03, "H3": 0.01, "H4": 0.02, "Si5": 1.99, "H6": -0.65, "H7": -0.65}, "work_function_eV": {"the_layer_alone": 3.99, "with_it": 3.94}, "wavenumbers_cm-1": "106 145 158 180 216 241 455 611 675 690 838 879 917 1238 1408 1419 2128 2190 2945 3023 3065", "to_the_nearest_spectators_Å": ["H7–H(l) 2.12", "Si5–H(l) 2.53", "Si5–H(l) 2.62"], "structure_Å": "C1 0.00 0.00 3.17; H2 0.33 -1.04 3.07; H3 0.41 0.38 4.12; H4 -1.09 0.03 3.24; Si5 0.76 1.10 1.84; H6 2.19 1.13 2.27; H7 0.28 2.51 2.03; Si(s) 0.78 0.76 -0.56; H(l) -1.60 3.48 1.83; H(l) 2.17 -0.87 1.12; H(l) 2.49 3.08 1.74"}, "notes_on_the_results": {"doubts": ["SiH2CH3*, with the layer, moves an atom of the slab by about 1.07 Å, so it doesn't simply lie on the face as that was cut."]}, "run_times": ["a search for a fragment's layers with the learned potential PET-MAD (196 atoms): 9,263 s on 16 vCPUs (AMD EPYC).", "anneals by molecular dynamics, and relaxations with a learned potential, and not DFT (156 atoms): 119 s on one shared H100.", "relaxations with a learned potential, and not DFT, 2 runs (156 to 163 atoms): 1 to 2 s each on one shared H100.", "rev-vdW-DF2 relaxation of a slab in our DFT code, 8 runs (156 to 163 atoms): 92 to 434 s each on 16 vCPUs (AMD EPYC, Intel Xeon).", "rev-vdW-DF2 single point on a slab in our DFT code, with a search for lower electronic states, 3 runs (156 to 163 atoms): 41 to 821 s each on 16 vCPUs (AMD EPYC, Intel Xeon).", "a search for a fragment's poses with the learned potential PET-MAD (115 atoms): 295 s on 16 vCPUs (AMD EPYC).", "a search for a fragment's poses among spectators with the learned potential PET-MAD (163 atoms): 2,798 s on 16 vCPUs (AMD EPYC).", "r²SCAN+rVV10 single point on a slab in our DFT code, with a search for lower electronic states, 2 runs (156 to 163 atoms): 301 to 349 s each on 16 vCPUs (AMD EPYC, Intel Xeon).", "optB88-vdW single point on a slab in our DFT code, with a search for lower electronic states, 2 runs (156 to 163 atoms): 63 to 101 s each on 16 vCPUs (AMD EPYC).", "RPBE single point on a slab in our DFT code, with a search for lower electronic states, 2 runs (156 to 163 atoms): 98 to 140 s each on 16 vCPUs (AMD EPYC, Intel Xeon).", "rev-vdW-DF2 force constants of an adsorbate by finite differences in our DFT code, 2 runs (163 atoms): 653 to 1,241 s each on 16 vCPUs (Intel Xeon)."]}